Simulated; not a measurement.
{"formula": "Ti4Mo3Pt", "space_group": "Pmmm", "property": "Bader charges", "method": {"name": "r²SCAN, with Bader's analysis of the density", "program": "our DFT code", "known_error": "In our tests on over 100 crystals, our DFT code's and VASP's mean charges of an element differed by 0.01 e in the median, and by about 0.3 e at most, in perchlorates, where our DFT code's match a calculation with all the electrons."}, "notes": ["Sites are numbered by element in the order of the structure's list, and are given only where an element's atoms differ by 0.05 e or more.", "A Bader charge is not an oxidation state: in a salt it's usually smaller, and in an alloy it also counts how the atoms share the space.", "Our own script averages the atoms' charges, and gives any maximum of the density on a bond between two like atoms of a non-metal or metalloid to those atoms.", "Electrons between the atoms, as in an electride, count as an atom's unless the density has a maximum there.", "The values leave out spin–orbit coupling."], "values": {"mean_charges_e": {"Ti": 1.2, "Mo": -0.98, "Pt": -1.87}, "charges_of_unlike_sites_e": {"Ti1": 1.12, "Ti2": 1.29, "Ti3": 1.2, "Mo1": -1.12, "Mo2": -0.91}, "mean_basin_volumes_Å3": {"Ti": 10.1, "Mo": 20.4, "Pt": 23.0}}, "structure": {"cell": {"a": 3.168, "b": 4.491, "c": 8.76}, "sites": [["Ti", "1a", 0, 0, 0], ["Ti", "1c", 0, 0, 0.5], ["Ti", "2r", 0, 0.5, 0.2474], ["Mo", "1f", 0.5, 0.5, 0], ["Mo", "2s", 0.5, 0, 0.252], ["Pt", "1h", 0.5, 0.5, 0.5]], "relaxed_in": "r²SCAN", "starting_structure": "a calculated one from the Alexandria database"}, "ground_state": {"method": "r²SCAN", "program": "our DFT code", "energy_above_hull_meV_per_atom": 67, "magnetic_order": "none"}, "run_times": {"this_property": ["Our DFT code, r²SCAN single point with Bader charges (8 atoms, 704 k-points): 40 s on 4 vCPUs (AMD EPYC)."]}}